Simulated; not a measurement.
{"formula": "CePaO4", "space_group": "R-3m", "property": "altermagnetism and spin splitting", "method": {"name": "r²SCAN", "program": "dft", "known_error": "Its classing of a given order agreed with a second analysis for all 137 antiferromagnets in our tests, so it is as sure as the calculated order and structure."}, "notes": ["These values belong to the calculated collinear order, which may well not be the real one, and another order would have others.", "The values leave out spin–orbit coupling.", "The remaining notes are on the crystal's structure and ground state.", "Few compounds of Pa have been made, so a missing competing phase is likelier than usual.", "r²SCAN leaves the 4f electron of trivalent Ce at the Fermi level, which can make an insulator a metal. A partly filled 4f shell has several states in r²SCAN, and a calculation can end in one that is up to 0.1 eV per atom above the lowest.", "The ground state's two gaps alone don't show whether spin–orbit coupling has inverted the bands.", "Beside the open 4f shell of trivalent Ce, Eu or Yb, the gap in r²SCAN usually opens at the 4f levels, and was 4 to 8 times too narrow in our tests on five oxides.", "r²SCAN can choose the wrong magnetic order, or give one to a crystal that really has none."], "caution": "The crystal's structure or ground state is in some doubt; see the notes after the results.", "structure": {"cell": {"a": 3.902, "c": 18.916}, "sites": [["Ce", "3a", 0, 0, 0], ["Pa", "3b", 0, 0, 0.5], ["O", "6c", 0, 0, 0.1329], ["O", "6c", 0, 0, 0.3842]], "relaxed_in": "r²SCAN", "starting_structure": "a calculated one from the Alexandria database"}, "values": {"is_altermagnet": false, "largest_spin_moment_within_a_sphere_μB": 0.88}, "ground_state": {"method": "r²SCAN", "program": "dft", "energy_above_hull_meV_per_atom": 0, "magnetic_order": "antiferromagnetic", "kind_of_order_is_decided_in_this_method": false}, "notes_on_the_results": {"notes": ["In the calculated order, spins are parallel out to 3.90 Å, and opposed in all of the Ce–Ce pairs at 6.70 Å and in none at 6.76 Å. The real crystal's pattern can be another.", "It isn't an altermagnet, since a translation takes one spin's atoms to the other's, which makes the two spins' bands the same at every k-point. None of the orders that were searched is one.", "The remaining notes are on the crystal's structure and ground state.", "The magnetic order is undecided, since the lowest states are too close to rank with confidence."]}}